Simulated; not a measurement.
{"formula": "Ca2Pb", "space_group": "Pnma", "property": "point defect", "of": {"defect": "N on Pb's site"}, "method": {"name": "HSE06 supercell at one k-point, with the atoms held where r²SCAN left them after a search in PBEsol, and corrected for its size", "program": "VASP 6.6.1, with our DFT code for the band gap and the permittivities, and pydefect 0.10.1 for the correction"}, "notes": ["Charges from +1 to −3 were calculated, in a supercell of 48 atoms whose images lie 12.5 Å apart. There, at one mean-value k-point, away from Γ, VASP relaxed 21 defect structures with PBEsol, and then, with r²SCAN, the best at each charge that the defect held. A relaxation stops, often at its first step in the second functional, once it is predicted to gain under 4 meV more in the first or 8 meV in the second, and that gain is counted. One that runs out of steps may have up to 50 meV left. The size correction (after Kumagai and Oba) uses a static permittivity of 23 to 28 by axis, from our DFT code's perturbation theory with r²SCAN. That functional gives this crystal a direct gap of only 0.31 eV, so the permittivity is a rough one, from a coarse k-mesh that avoids the points of high symmetry.", "The remaining notes are on the crystal's structure and ground state.", "The ground state's two gaps alone don't show whether spin–orbit coupling has inverted the bands.", "Without spin–orbit coupling, the gap in r²SCAN of a compound of Pb, Bi or Po can be far wider than the real one, as it is in PbTe and Bi₂Te₃.", "With spin–orbit coupling a gap in r²SCAN is usually too narrow, unless the bands are inverted, so it needn't be nearer the real one than the gap without."], "caution": "Some of these results are doubtful; see the notes after them.", "structure": {"cell": {"a": 7.991, "b": 5.111, "c": 9.581}, "sites": [["Ca", "4c", 0.021, 0.25, 0.184], ["Ca", "4c", 0.1575, 0.25, 0.5717], ["Pb", "4c", 0.2507, 0.25, 0.8928]], "relaxed_in": "r²SCAN", "starting_structure": "a calculated one from the Materials Project"}, "values": {"host_band_gap_eV": 0.36}, "ground_state": {"method": "r²SCAN", "program": "our DFT code", "energy_above_hull_meV_per_atom": 0, "magnetic_order": "none"}, "notes_on_the_results": {"notes": ["VASP then ran HSE06 on three of the defect's structures and on the perfect cell, with the atoms held. Those are the states that were stable in r²SCAN or might become so, and the hybrid hasn't tested any other charge. The valence-band top is the perfect cell's highest level, moved by r²SCAN's step from its k-point to the true top, and the gap of 0.4 eV is HSE06's by our DFT code. These values leave out spin–orbit coupling, which narrows the ground state's gap by 0.12 eV.", "As the Fermi level rises through the gap, the defect's charge seems to go from +1 to −1. (+1/−1) isn't settled: at a charge of 0, not every starting structure settled in the search for a distortion that traps its electron. Whatever that state's energy, the charges +1 and −1 cross 0.27 eV above the valence-band top and 0.09 eV below the conduction-band bottom, so the donor level is at least that deep. The charge of −1 may not be stable at all, since the state at a charge of 0 may lie lower.", "Counting from the valence-band top, the study from r²SCAN's energies, in the same gap, has (+1/−1) unsettled at 0.23 eV. Not all of that study's levels are settled.", "At a charge of +1, it has 5 Ca at 2.34 to 2.39 Å, where Pb had 9 Ca at 3.16 to 3.72 Å (of which 5 Ca are now 4.97 to 5.16 Å away), and lies 2.0 Å off the site. At a charge of −1, it has 5 Ca at 2.27 to 2.35 Å, where Pb had 9 Ca at 3.16 to 3.72 Å (of which 5 Ca are now 4.97 to 5.16 Å away), and lies 2.2 Å off the site.", "Not every starting structure settled in the search for a distortion that traps an electron at a charge of +1, so a lower state at a charge of 0 may have been missed.", "At a charge of +1 and −1 it has moved so far that it is really an interstitial beside a vacancy. Only the nearest neighbours are listed, so longer bonds may be left out."], "on_the_method": {"known_error": "Twenty donors' levels were 0.13 eV from measured ones on average, but the eight deeper than 0.1 eV were 0.3 off and the worst 1.2."}}, "run_times": {"this_property": ["Our DFT code, r²SCAN single point (12 atoms, 24 k-points): 11 s on 4 vCPUs (AMD EPYC).", "Our DFT code, HSE06 single point with band energies (12 atoms, 54 k-points, bands at 3 k-points): 3.8 min on 16 vCPUs (AMD EPYC).", "Our DFT code, r²SCAN single point with band energies (12 atoms, 54 k-points, bands at 4 k-points): 16 s on 4 vCPUs (AMD EPYC).", "Our DFT code, r²SCAN DFPT permittivity and Born charges with their ground state (12 atoms, 45 k-points): 4.2 min on 16 vCPUs (AMD EPYC).", "Our DFT code, r²SCAN DFPT Γ-point phonons with their ground state (12 atoms, 45 k-points): 14 min on 16 vCPUs (AMD EPYC).", "pydefect, finite-size charge corrections, 24 runs: 2 to 3 s each on 4 vCPUs, summing to 49 s.", "Its runs, timed or not, include those on the perfect crystal, and the semilocal search for the defect's structures."]}}